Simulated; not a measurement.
{"formula": "Li2EuSiSe4", "space_group": "I-42m", "property": "relaxed structure and formation energy", "method": {"name": "r²SCAN", "program": "dft", "known_error": "On compounds other than oxides and halides in our tests, it missed measured formation enthalpies by 0.06 eV per atom and volumes by 1.6% on average. Its competing phases and elements may have used any of our builds. Put on one zero, their energies agreed within 0.13 meV per atom in nine of ten, but about one magnetic run in fifty ended in another state."}, "notes": ["A learned potential took the relaxation's first steps, and DFT finished it. No distortion of lower symmetry was looked for, except any that an order of spins or orbitals brings, so the crystal may be unstable against one.", "The hull is built from a list of measured and predicted phases of these elements, in the same method. Most of those were relaxed by a learned potential and then loosely by DFT, which in a few left the potential's cell as it was.", "Our list of phases has no other structure of this formula, so none was compared.", "r²SCAN can make the volume of a compound of divalent Eu 5% too small.", "Its gap is called direct or indirect in the zone of the magnetic cell, which is twice as large as the crystal's primitive cell and folds its bands. r²SCAN puts europium's filled 4f states too high, so the real gap may be much wider than r²SCAN's.", "r²SCAN can choose the wrong magnetic order, or give one to a crystal that really has none."], "values": {"formation_energy_eV_per_atom": -1.366, "energy_above_hull_meV_per_atom": 4, "cohesive_energy_eV_per_atom": 3.88, "band_gap_eV": 0.7, "gap_is_direct": false, "least_direct_gap_eV": 0.72, "density_g_per_cm3": 4.55, "volume_Å3_per_atom": 23.24, "magnetic_order": "antiferromagnetic", "kind_of_order_is_decided_in_this_method": true, "net_moment_μB_per_formula_unit": 0.0, "dimensions_of_bonding": 3, "is_polar": false, "nearest_neighbours_Å": {"Si–Se": 2.28, "Li–Se": 2.57, "Eu–Se": 3.23}, "neighbours": {"Li": "4 Se at 2.57 Å [LiSe₄, with angles of 94 and 149°]", "Eu": "8 Se (4 at 3.23 and 4 at 3.27 Å) [EuSe₈ triangular dodecahedron]", "Si": "4 Se at 2.28 Å [SiSe₄ tetrahedron]", "Se": "1 Si at 2.28 Å, 2 Li at 2.57 Å and 2 Eu at 3.23 and 3.27 Å"}, "shortest_distances_of_other_pairs_Å": {"Li–Eu": 3.96, "Li–Si": 3.96, "Li–Li": 3.97, "Eu–Si": 3.97}, "lowest_mixture_of_other_formulas": [{"formula": "Li4SiSe4", "space_group": "P4_2/nmc", "share_of_atoms": 0.545, "formation_energy_eV_per_atom": -1.18, "structure_is_from": "our own calculations"}, {"formula": "Eu3Si2Se7", "space_group": "P3", "share_of_atoms": 0.375, "formation_energy_eV_per_atom": -1.49, "structure_is_from": "our own calculations"}, {"formula": "LiEu4Se5", "space_group": "I4/m", "share_of_atoms": 0.078, "formation_energy_eV_per_atom": -2.144, "structure_is_by_analogy": true}, {"formula": "Si", "share_of_atoms": 0.002}], "energy_above_that_mixture_meV_per_atom": 4}, "structure": {"cell": {"a": 6.841, "c": 7.947}, "sites": [["Li", "4d", 0, 0.5, 0.25], ["Eu", "2a", 0, 0, 0], ["Si", "2b", 0, 0, 0.5], ["Se", "8i", 0.1938, 0.1938, 0.3376]], "relaxed_in": "r²SCAN", "before_relaxation": {"source": "a calculated one, made by putting other elements into a structure from the Materials Project or the Crystallography Open Database and relaxing it with the learned potential PET-OMat", "space_group": "I-42m", "cell": {"a": 6.864, "c": 8.026}, "sites": [["Li", "4d", 0, 0.5, 0.25], ["Eu", "2a", 0, 0, 0], ["Si", "2b", 0, 0, 0.5], ["Se", "8i", 0.1938, 0.1938, 0.3358]]}}, "notes_on_the_results": {"notes": ["Through its 4 Se, Li shares edges with 4 Eu, and corners with 4 Li (Li–Se–Li 140°) and 4 Si. Through its 8 Se, Eu shares edges with 8 Li and 2 Si, and corners with 8 Eu and 4 Si. Through its 4 Se, Si shares edges with 2 Eu, and corners with 8 Li and 4 Eu.", "The formation energy is relative to bcc Li, distorted bcc Eu (antiferromagnetic in r²SCAN), diamond Si and trigonal Se.", "The relaxed crystal is itself among the listed phases, one from our own calculations."]}, "run_times": {"relaxation_and_ground_state": ["r²SCAN single point, 8 runs (spin-polarised): from 9 s (8 atoms, 75 k-points) to 37 s (16 atoms, 96 k-points) on 4 vCPUs, summing to 2.3 min.", "r²SCAN relaxation (8 atoms, 5×5×5 k-mesh, spin-polarised, 6 steps): 14 s on 16 vCPUs (AMD EPYC).", "r²SCAN single point with band energies, 2 runs (16 atoms, 96 k-points, spin-polarised): 16 s (bands at 15 k-points) and 40 s (bands at 59 k-points) on 16 vCPUs (AMD EPYC).", "Together these used 28 vCPU-minutes."]}}